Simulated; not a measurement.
{"formula": "Rb3IrF7", "space_group": "Cm", "property": "refractive index and optical absorption", "method": {"name": "r²SCAN by independent particles, moved to HSE06's gap, without excitons, local fields, phonons or spin–orbit coupling", "program": "dft", "known_error": "We have no test on magnets, and in our tests on 54 other crystals with direct gaps over 1.2 eV, it missed the refractive index measured below the gap by 3% on average."}, "notes": ["Spin–orbit coupling, which is left out, may change the gap and this spectrum.", "The onsets share the error of HSE06's gap. In our one test on a magnet of a 4d or 5d metal HSE06's gap was about 2 eV wider than the measured one, and in 44 magnetic insulators of 3d metals it missed by 0.7 eV on average.", "Coordinates of k are in the reciprocal axes of the conventional cell.", "The remaining notes are on the crystal's structure and ground state.", "With spin–orbit coupling a gap in r²SCAN is usually too narrow, so it needn't be nearer the real one than the gap without.", "The magnetic orders were compared without spin–orbit coupling, which is strong on Ir, and can change which is lowest.", "r²SCAN can choose the wrong magnetic order, or give one to a crystal that really has none."], "caution": "Some of these results are doubtful; see the notes after them.", "structure": {"cell": {"a": 7.493, "b": 8.074, "c": 7.185, "beta": 107.39}, "sites": [["Rb", "2a", 0, 0, 0], ["Rb", "4b", 0.1133, 0.2649, 0.5408], ["Ir", "2a", 0.5012, 0, 0.0467], ["F", "2a", 0.3929, 0, 0.2704], ["F", "2a", 0.6031, 0, 0.8222], ["F", "2a", 0.9103, 0, 0.6044], ["F", "4b", 0.1724, 0.33, 0.1803], ["F", "4b", 0.3293, 0.1676, 0.908]], "relaxed_in": "r²SCAN", "starting_structure": "a calculated one from the Alexandria database"}, "values": {"refractive_index_at_long_wavelengths": 1.51, "electronic_permittivity": 2.29, "refractive_index_at_589_nm": 1.54, "refractive_index_at_589_nm_by_polarisation": {"at 23° from c": 1.51, "at 41° from a": 1.55, "along b": 1.56}, "birefringence_at_long_wavelengths": 0.031, "birefringence_at_589_nm": 0.045, "abbe_number": null, "onset_of_direct_absorption_at_1_per_μm_eV": 2.29, "onset_above_band_gap_eV": 0.04, "onset_of_direct_absorption_at_10_per_μm_eV": 5.92, "direct_absorption_at_589_nm_per_μm": 0, "efficiency_of_an_ideal_solar_cell_0.5_μm_thick_by_direct_absorption_percent": 3.5}, "ground_state": {"method": "r²SCAN", "program": "dft", "energy_above_hull_meV_per_atom": 51, "magnetic_order": "ferromagnetic", "kind_of_order_is_decided_in_this_method": false}, "notes_on_the_results": {"notes": ["Every transition is moved up by 1.61 eV, which makes the least direct gap 2.26 eV, as in HSE06. That is also its band gap.", "The transition across r²SCAN's least direct gap, at the zone-boundary point k = (0, 1, 0), is forbidden or nearly so: its Kane energy 2|p|²/m is under 0.01 eV. No transition at that point up to 3.0 eV higher has a mean Kane energy of 1 eV.", "The polarisations' onsets lie close together: their spread, from where one reaches 1 per μm to where all do, is 0.04 eV.", "Up to 9 eV, the mean ε₂, smoothed by 0.1 eV, has peaks of 0.13 at 3.8 eV, 1.9 at 6.2 eV, 0.18 at 7.2 eV and 1.8 at 8.7 eV.", "The mean index doesn't rise from 656 nm to 486, where it is 1.53 and 1.51, so it has no Abbe number.", "Sunlight (AM1.5G) offers 9.7 mA/cm² above the band gap of 2.26 eV, of which a film 500 nm thick on a mirror, with no reflection at its front, absorbs 2.0. With only the radiative loss of a perfect absorber with that gap, a film's efficiency would be 3.5%. That is as uncertain as the absorption near the edge.", "The shift exceeds the gap that it corrects, so the strength of the absorption near the edge is uncertain. Where that absorption is strong, the index is uncertain too, even at long wavelengths. In a magnet one shift for all transitions is crude, and those within an ion's own shell, which colour many such crystals, are missing. If p, d or f levels of Ir form a band edge, spin–orbit coupling mixes them, which can brighten a weak or forbidden transition, though not one that parity forbids.", "The remaining notes are on the crystal's structure and ground state.", "The crystal's relaxation moved far from the starting structure.", "The magnetic order is undecided, since the lowest states are too close to rank with confidence.", "Without a U, the gap in r²SCAN of a compound with moments on an open d shell can be several times too narrow.", "Spin–orbit coupling takes the ground state's largest spin moment from 0.51 to 0.31 μB."]}, "run_times": {"this_property": ["HSE06 single point with band energies (11 atoms, 45 k-points, bands at 6 k-points, spin-polarised): 57 s on 16 vCPUs (Intel Xeon).", "r²SCAN single point with independent-particle optics (11 atoms, 200 k-points, 100-point k-mesh for the optics, 93 bands, k·p interpolation between the k-points, spin-polarised): 60 s on 16 vCPUs (Intel Xeon).", "r²SCAN single point with independent-particle optics (11 atoms, 200 k-points, 1 k-point for the optics, 21 empty bands, spin-polarised): 54 s on 16 vCPUs (Intel Xeon).", "Together these used 46 vCPU-minutes."]}}